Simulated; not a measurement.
{"material": "amorphous Ga₀.₉Ta₀.₁O₁.₆ on monolayer MoSe₂", "family": "amorphous insulators on monolayer channels", "design": {"channel": "MoSe2", "host": "Ga", "guest": "Ta", "share": 0.1, "nitrogen": 0}, "what": "band alignment of amorphous Ga₀.₉Ta₀.₁O₁.₆ and monolayer MoSe₂, as the mean of 16 stacks", "method": "A stack is periodic, with one perfect trigonal prismatic sheet of 12 formula units between the two faces of a film of the insulator. The film was melted and quenched alone by the learned potential PET-MAD, with every mass set to 25 u, and four hydrogens on each face, which extra anions balance (two H₂O in an oxide). Restraints kept it within 21 Å, the anions apart, and each hydrogen on an anion near its face. That potential, with D3's dispersion, laid the sheet on the film and set the stack's height. Then r²SCAN+rVV10 relaxed its atoms for up to about eight steps at Γ, and r²SCAN at one other k-point lined up the sheet and the film's middle by the potentials at their atoms. The insulator's edges are medians over 6 cells of the glass alone, which PET-MAD quenched and r²SCAN relaxed. They are from PBE0 with 1/ε∞ of exact exchange, in one snapshot of PET-MAD's zero-point and 300 K vibrations. The sheet is cut from the 2H crystal, as r²SCAN+rVV10 relaxes that. Its edges are the free sheet's in HSE06, each moved as spin–orbit coupling moves r²SCAN's. The code is our DFT code, but for the crystal, the spin–orbit shifts and the glass's ε∞, which are VASP's. The optical permittivity is from r²SCAN in VASP.", "check_against_measurements": {"summary": "This method failed its check, against 20 barriers for holes by photoemission on MoS₂ and WS₂ of one or more layers. A change of insulator was 1.31 eV off (root mean square), where 0.5 was allowed and predicting no change gives 1.28. The values were 1.0 eV off, and the worst, one each of TiO₂ and ZnO, 2.5 eV. Three changes of channel on silica were 0.95 eV off, against 0.57. Six conduction edges by internal photoemission were from 0.4 eV too low to 1.4 eV too high. These figures are from before hydrogen was tethered to the anions in the melt. The channel's gap, which the barrier for electrons subtracts, is unchecked, as are the density, the permittivity and the bonds.", "properties": {}}, "caveats": ["The barriers rest on the dipoles of the film's faces, which the potential and the assumed amount of hydrogen set, and the standard errors leave that out. The potential feels no long-range field, and nothing keeps a film unpolarised. So a stack's barriers are for the film's middle, between faces whose own can differ by 2 eV. An insulator that is grown on a sheet may meet it quite differently, and its screening of the sheet's gap isn't included.", "A stack has a gap if r²SCAN gives it over 0.3 eV at its one k-point. The others are averaged in, and the mean is unsound if they are the majority.", "By our own rule, a cell is partly crystallised if its cations' strongest Bragg peak is over half a perfect crystal's. Glassy ones have 0.15 to 0.4 of it, and some lie between.", "The hybrid's gaps of these glasses can miss those of real films by about 2 eV either way. Silica's is 9.9 eV against a measured 8.9 (Afanas'ev and Stesmans, 2000).", "The quick quench leaves defects in some films, such as molecules of water, or silicon with under four anions."], "percent_of_stacks_with_a_gap": 100.0, "channel_gap_ev": 1.799, "values": {"electron_barrier_ev": 0.039, "hole_barrier_ev": 3.161, "insulator_gap_ev": 4.999, "density_g_cm3": 5.437, "optical_permittivity": 3.499}, "standard_errors_of_sampling": {"electron_barrier_ev": 0.106, "hole_barrier_ev": 0.12, "insulator_gap_ev": 0.067, "density_g_cm3": 0.039, "optical_permittivity": 0.024}, "standard_deviation_between_stacks_ev": 0.405, "with_the_glass_edges_from": {"r2scan": {"electron_barrier_ev": -0.691, "hole_barrier_ev": 1.818}, "hse06": {"electron_barrier_ev": -0.331, "hole_barrier_ev": 2.61}, "dielectric_dependent_pbe0_at_rest": {"electron_barrier_ev": 0.138, "hole_barrier_ev": 3.245}}, "partly_crystallised_but_counted_with_the_rest": {"stacks": "1 of 16", "cells_of_the_glass": "0 of 6"}, "estimate_for_four_sheets": {"how": "No such stack was calculated. Four free sheets' edges are placed by the potentials at their outermost sheet's atoms, in the monolayer's line-up. They are from a 6×6 k-mesh, which can widen the gap by about 0.1 eV.", "electron_barrier_ev": 0.078, "hole_barrier_ev": 3.382, "channel_gap_ev": 1.539}, "definitions": "The barrier for holes is the channel's valence edge less the insulator's, and that for electrons is the insulator's conduction edge less the channel's. By our own rule, the glass's valence edge passes over one filled level for every 20 anions, which in oxides usually puts it 0.2 to 0.7 eV under the highest, and with nitrogen can put it further. Its conduction edge passes over up to as many empty levels that are spread over fewer than ten atoms.", "run_times": ["r²SCAN and HSE06 on the channel in our DFT code, 2 runs (3 to 12 atoms): 10 to 58 s each on 16 vCPUs (AMD EPYC).", "melt, quench and vibrations of the glass with PET-MAD, 6 runs (120 atoms): 2,611 to 5,065 s each on 4 vCPUs (AMD EPYC).", "r²SCAN relaxation of the glass in our DFT code, 6 runs (120 atoms): 136 to 478 s each on 16 vCPUs (AMD EPYC, Intel Xeon).", "levels of the glass in our DFT code, once with HSE06 and twice with dielectric-dependent PBE0, 6 runs (120 atoms): 366 to 683 s each on 16 vCPUs (AMD EPYC).", "melt and quench of the film with PET-MAD, 16 runs (152 atoms): 1,790 to 2,991 s each on 4 vCPUs (AMD EPYC).", "relaxation of the sheet on the film with PET-MAD and D3, 16 runs (188 atoms): 511 to 848 s each on 4 vCPUs (AMD EPYC).", "r²SCAN+rVV10 relaxation of the stack in our DFT code, 16 runs (188 atoms): 92 to 250 s each on 16 vCPUs (AMD EPYC, Intel Xeon)."]}